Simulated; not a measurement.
{"formula": "ErPdAs", "space_group": "Pnma", "property": "orbital make-up of the electronic states", "method": {"name": "r²SCAN, with Löwdin's projections of the states", "program": "our DFT code", "known_error": "In our tests on 61 crystals, our DFT code and VASP agreed within 0.05 eV on a centre and 1 point on a share nine times in ten, but another choice of orbitals often changes a share by 10 to 60% of itself, and typically moves a centre by 0.1 eV, or by 0.3 for an early metal's d and 0.7 for a metal's p."}, "notes": ["Our DFT code projects the states on free atoms' orbitals, made orthogonal by Löwdin's method, and our own script averages over energy, so counts and shares are approximate.", "A shell's centre is the mean energy of the middle 80% of its filled states, over all its element's atoms, and its marks are the means around their 10% and 90% points. Its count includes its share of the bonds, so a formally empty shell has one too.", "Energies are from the Fermi level, and states are counted down to −12 eV, or −17 for Er 5d, As 4s and As 4p. A shell may have gaps between its marks, so its centre is a mean and needn't be a level. Weight in a distant band can pull a mark far out, and the centre too.", "Densities of states are of both spins, and are converged to about 5%, except beside narrow peaks and in dips. Those at the Fermi level are averaged over about 0.1 eV, so beside a steep edge they take in its tail.", "The rest of the states lies in shells that aren't named, such as most elements' outer s, or in no orbital, as between the atoms. Most metals' empty p shells aren't projected on, so their neighbours' counts and shares take in part of that weight.", "The d shell of Er is wide enough to take in part of the neighbours' states, so its weight in the filled states and at the Fermi level can be too high.", "The remaining notes are on the crystal's structure and ground state.", "Er is calculated as trivalent, with its 4f electrons held in the core, so their moment and levels are left out. Its PAW file is pslibrary's, regenerated with an added f projector that was set by agreement with VASP."], "caution": "The crystal's structure or ground state is in some doubt; see the notes after the results.", "values": {"filled_shells": {"Er 5d": {"electrons_per_atom": 2.1, "centre_eV": null, "lower_mark_eV": null, "upper_mark_eV": -1.1}, "Pd 4d": {"electrons_per_atom": 9.3, "centre_eV": -3.61, "lower_mark_eV": -5.3, "upper_mark_eV": -1.9}, "As 4s": {"electrons_per_atom": 1.5, "centre_eV": -12.08, "lower_mark_eV": -12.5, "upper_mark_eV": -8.7}, "As 4p": {"electrons_per_atom": 3.8, "centre_eV": -4.04, "lower_mark_eV": -6.1, "upper_mark_eV": -1.3}}, "states_at_the_fermi_level_per_eV_per_atom": 0.015, "mean_states_per_eV_per_atom_in_ranges_from_the_fermi_level": {"−1.5 to 0 eV": 0.36, "−0.3 to 0 eV": 0.019, "0 to 0.3 eV": 0.078, "0 to 1.5 eV": 0.4}, "shares_at_the_fermi_level_percent": {"Er 5d": 70, "Pd 4d": 12, "As 4p": 9, "As 4s": 1, "the rest": 7}, "states_at_the_fermi_level_per_eV_per_atom_of_its_element": {"Er 5d": 0.031, "Pd 4d": 0.005, "As 4s": 0.0, "As 4p": 0.004}}, "structure": {"cell": {"a": 6.998, "b": 4.072, "c": 7.88}, "sites": [["Er", "4c", 0.0338, 0.25, 0.1926], ["Pd", "4c", 0.1408, 0.25, 0.5632], ["As", "4c", 0.2441, 0.25, 0.8794]], "relaxed_in": "r²SCAN", "starting_structure": "a calculated one from the Materials Project"}, "ground_state": {"method": "r²SCAN", "program": "our DFT code", "energy_above_hull_meV_per_atom": 3, "magnetic_order_without_4f_moments": "none"}, "notes_on_the_results": {"notes": ["Part of Er 5d lies far down, among the s bands, which pull its lower mark down to −9.2 eV, and can pull its centre too, which comes out at −3.46 eV, so neither is given as a value.", "Within 1.5 eV of the Fermi level the density of states, per eV and atom and averaged over about 0.1 eV, is highest (0.92) at −1.30 eV. Within 1.5 eV of the Fermi level it is lowest (0.009) at −0.05 eV.", "The remaining notes are on the crystal's structure and ground state.", "Learned potentials relaxed some other structures of this formula and put them higher, and DFT didn't calculate them, so one may still be lower.", "The ground state's bands, in r²SCAN, touch or overlap only slightly, and that functional can close a real gap."]}, "run_times": {"this_property": ["Our DFT code, r²SCAN single point with density of states (12 atoms, 225 k-points, 1,440-point k-mesh for the density of states): 39 s on 16 vCPUs (AMD EPYC)."]}}